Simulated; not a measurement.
{"formula": "Os2OBr8", "space_group": "C2/m", "property": "Mössbauer parameters", "of": {"nucleus": "189Os"}, "method": {"name": "r²SCAN+rVV10", "program": "dft", "known_error": "These runs use the DFT code's usual PAW data, as the ground state did."}, "notes": ["The parameters are for atoms at rest. Velocities are for the γ ray of 36.2 keV. The coupling is eQVzz, for the ground level's tabulated quadrupole moment Q of +860 mb (Stone, IAEA, INDC(NDS)-0833, 2021).", "The hyperfine field rests on the calculated magnetic order, leaves out its orbital and dipolar parts, which can be as large, and isn't given as a value. It has hardly been tested at this nucleus, and may be several times off.", "The isomer shift is against a source of ¹⁸⁹Ir, from the density at the nucleus by a straight line that is fitted to the measured shifts of 5 sites. So few sites, none of them in an alloy, make the known error itself unsure, and three of them are complex ions, which we calculated in salts of our own choice. We haven't compared this nucleus's calculated couplings with measured ones.", "Spin–orbit coupling is left out, which can move the gradients at and beside Os. In our tests it moved some heavy elements' by next to nothing, and Bi's in Bi₂Se₃ by over half.", "The gradients are those of the magnetic state, whose order, uneven filling of the orbitals or slight distortion can give a site a gradient or an asymmetry that the structure's symmetry forbids.", "The gradient at Os depends on how its open d shell is filled, which spin–orbit coupling, left out here, can change. In our tests on four salts of Fe with nearly degenerate d orbitals, the splittings were mostly 1.6 to 3 times too large.", "Where the asymmetry is near 1, the signs and Vzz's axis say little.", "The remaining notes are on the crystal's structure and ground state.", "Without a U, the gap in r²SCAN+rVV10 of a compound with moments on an open d shell can be several times too narrow.", "The magnetic orders were compared without spin–orbit coupling, which is strong on Os, and can change which is lowest.", "r²SCAN+rVV10 can choose the wrong magnetic order, or give one to a crystal that really has none."], "values": {"sites": {"Os": {"isomer_shift_mm_per_s": 0.26, "quadrupole_coupling_mm_per_s": 11.25, "Vzz_1e21_V_per_m2": 15.8, "asymmetry": 0.83, "Vzz_axis": "at 89° to its shortest bond (to O)", "contact_hyperfine_field_T": null}}}, "structure": {"cell": {"a": 8.222, "b": 11.223, "c": 6.823, "beta": 96.46}, "sites": [["Os", "4i", 0.0946, 0, 0.2545], ["O", "2a", 0, 0, 0], ["Br", "4i", 0.1917, 0, 0.6228], ["Br", "4i", 0.376, 0, 0.1875], ["Br", "8j", 0.0922, 0.2174, 0.2696]], "relaxed_in": "r²SCAN+rVV10", "starting_structure": "a calculated one from the Alexandria database"}, "ground_state": {"method": "r²SCAN+rVV10", "program": "dft", "energy_above_hull_meV_per_atom": 42, "magnetic_order": "antiferromagnetic"}, "notes_on_the_results": {"notes": ["At Os the calculation gives a contact hyperfine field of size 43.5 T.", "By Löwdin's projections in the DFT code, Os's d orbitals hold 6.29 electrons, and dxy + dx²−y² − (dxz + dyz)/2 − dz² is −0.09, with z along the axis of Vzz. These counts move charge from anions to cations, so they compare only between sites with like neighbours, and to about 0.03 electron. A positive imbalance makes Vzz more positive, but uneven p orbitals, which aren't counted, often outweigh it."]}, "run_times": {"this_property": ["r²SCAN+rVV10 single point with electric field gradients (22 atoms, 80 k-points, spin-polarised): 2.8 min on 4 vCPUs (Intel Xeon).", "r²SCAN+rVV10 single point (22 atoms, 80 k-points, spin-polarised): 26 s on 16 vCPUs (AMD EPYC).", "Together these used 18 vCPU-minutes."]}}